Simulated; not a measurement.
{"formula": "LiHSeO3", "space_group": "P2_12_12_1", "property": "relaxed structure and formation energy", "method": {"name": "r²SCAN", "program": "dft", "known_error": "On oxides and halides in our tests, it missed measured formation enthalpies by 0.07 eV per atom and volumes by 1% on average. Its competing phases and elements may have used any of our builds. Put on one zero, their energies agreed within 0.13 meV per atom in nine of ten, but about one magnetic run in fifty ended in another state."}, "notes": ["A learned potential took the relaxation's first steps, and DFT finished it. No distortion of lower symmetry was looked for, except any that an order of spins or orbitals brings, so the crystal may be unstable against one.", "The hull is built from a list of measured and predicted phases of these elements, in the same method. Most of those were relaxed by a learned potential and then loosely by DFT, which in a few left the potential's cell as it was.", "A label such as O1 counts that element's sites, in the structure's order.", "The formation energy is relative to bcc Li, H₂ molecules, trigonal Se and O₂ molecules.", "Our list of phases has no other structure of this formula, so none was compared.", "The gap in r²SCAN is typically 20 to 30% too narrow, by our tests."], "structure": {"cell": {"a": 5.058, "b": 5.223, "c": 11.191}, "sites": [["Li", "4a", 0.0067, 0.0666, 0.1671], ["H", "4a", 0.0174, 0.0626, 0.5803], ["Se", "4a", 0.1182, 0.4845, 0.6027], ["O", "4a", 0.1424, 0.4135, 0.1929], ["O", "4a", 0.1808, 0.1437, 0.6155], ["O", "4a", 0.2366, 0.5422, 0.4658]], "relaxed_in": "r²SCAN", "before_relaxation": {"source": "a calculated one from the Materials Project", "space_group": "P2_12_12_1", "cell": {"a": 5.155, "b": 5.371, "c": 11.393}, "sites": [["Li", "4a", 0.0061, 0.0618, 0.168], ["H", "4a", 0.0187, 0.0713, 0.5838], ["Se", "4a", 0.1259, 0.4872, 0.6001], ["O", "4a", 0.1396, 0.4073, 0.191], ["O", "4a", 0.1819, 0.1503, 0.6192], ["O", "4a", 0.2468, 0.5346, 0.4629]]}}, "values": {"formation_energy_eV_per_atom": -1.309, "energy_above_hull_meV_per_atom": 0, "cohesive_energy_eV_per_atom": 3.8, "band_gap_eV": 4.87, "gap_is_direct": false, "least_direct_gap_eV": 5.13, "density_g_per_cm3": 3.03, "volume_Å3_per_atom": 12.32, "magnetic_order": "none", "dimensions_of_bonding": 3, "is_polar": false, "nearest_neighbours_Å": {"H–O": 1.01, "Se–O": 1.66, "Li–O": 1.91}, "neighbours": {"Li": "4 O at 1.91 to 2.01 Å [LiO₄ tetrahedron, angles 104 to 114°]", "H": "1 O at 1.01 Å, facing 1 O at 1.61 Å (O–H···O 173°)", "Se": "3 O (1 at 1.66, 1 at 1.67 and 1 at 1.81 Å) [SeO₃ trigonal pyramid]", "O1": "1 Se at 1.66 Å and 2 Li at 1.91 and 1.96 Å", "O2": "1 H at 1.01 Å, 1 Se at 1.81 Å and 1 Li at 2.01 Å", "O3": "1 H at 1.61 Å (bonded to another atom), 1 Se at 1.67 Å and 1 Li at 1.93 Å"}, "shortest_distances_of_other_pairs_Å": {"Li–Li": 3.2}, "lowest_mixture_of_other_formulas": [{"formula": "Li(H2SeO3)(HSeO3)", "space_group": "Pc", "share_of_atoms": 0.667, "formation_energy_eV_per_atom": -1.099, "structure_is_from": "the Materials Project"}, {"formula": "Li2SeO3", "space_group": "C2/c", "share_of_atoms": 0.333, "formation_energy_eV_per_atom": -1.698, "structure_is_by_analogy": true}], "energy_above_that_mixture_meV_per_atom": -11}, "measured": ["Measured on LiHSeO3 (phase not stated): formation enthalpy -1.4127 eV/atom (single crystal, 298.15 K, solution calorimetry).", "Measured on LiHSeO3 (phase not stated): formation enthalpy -817.85 kJ/mol (single crystal, 298.15 K, solution calorimetry).", "Measured on LiHSeO3 (phase not stated): formation enthalpy -817.85 kJ/mol, or -1.4127 eV/atom (single crystal, 298.15 K, solution calorimetry)."], "notes_on_the_results": {"notes": ["Through its 4 O, Li shares corners with 2 Li (Li–O–Li 112°) and 4 Se. Through its 3 O, Se shares corners with 4 Li.", "No moments survive from a start with parallel spins.", "The band gap is indirect, from the zone-boundary point k = (0.5, 0, 0) to a point near k = (0.01, 0.45, 0). The least direct gap lies at the zone-boundary point k = (0.5, 0.5, 0). Here k is in the reciprocal axes of the conventional cell."]}, "run_times": {"relaxation_and_ground_state": ["The learned potential PET-MAD, first guess at the structure, which DFT may not use (24 atoms): 16 s on 4 vCPUs (AMD EPYC).", "r²SCAN single point (24 atoms, 32 k-points, spin-polarised): 19 s on 4 vCPUs (AMD EPYC).", "r²SCAN single point (24 atoms, 144 k-points): 14 s on 16 vCPUs (AMD EPYC).", "r²SCAN relaxation (24 atoms, 32 k-points, 8 steps): 18 s on 16 vCPUs (AMD EPYC).", "r²SCAN single point with band energies, 2 runs (24 atoms, 32 k-points): 11 s (bands at 31 k-points) and 13 s (bands at 72 k-points) on 16 vCPUs (AMD EPYC).", "r²SCAN single point with band energies (24 atoms, 32 k-points, bands at 17 k-points): 22 s on 4 vCPUs (AMD EPYC).", "Together these used 19 vCPU-minutes."]}}